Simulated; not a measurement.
{"formula": "Sc3Ru2Cd", "space_group": "P4/mmm", "property": "Bader charges", "method": {"name": "r²SCAN, with Bader's analysis of the density", "program": "our DFT code", "known_error": "In our tests on over 100 crystals, our DFT code's and VASP's mean charges of an element differed by 0.01 e in the median, and by about 0.3 e at most, in perchlorates, where our DFT code's match a calculation with all the electrons."}, "notes": ["Sites are numbered by element in the order of the structure's list, and are given only where an element's atoms differ by 0.05 e or more.", "A Bader charge is not an oxidation state: in a salt it's usually smaller, and in an alloy it also counts how the atoms share the space.", "Our own script averages the atoms' charges, and gives any maximum of the density on a bond between two like atoms of a non-metal or metalloid to those atoms.", "Electrons between the atoms, as in an electride, count as an atom's unless the density has a maximum there."], "structure": {"cell": {"a": 3.247, "c": 10.355}, "sites": [["Sc", "1a", 0, 0, 0], ["Sc", "2g", 0, 0, 0.2977], ["Ru", "2h", 0.5, 0.5, 0.1574], ["Cd", "1d", 0.5, 0.5, 0.5]], "relaxed_in": "r²SCAN", "starting_structure": "a calculated one, made by putting other elements into a structure from the Materials Project or the Crystallography Open Database and relaxing it with the learned potential PET-OMat"}, "values": {"mean_charges_e": {"Sc": 1.47, "Ru": -1.75, "Cd": -0.92}, "charges_of_unlike_sites_e": {"Sc1": 1.51, "Sc2": 1.46}, "mean_basin_volumes_Å3": {"Sc": 11.0, "Ru": 24.5, "Cd": 27.3}}, "ground_state": {"method": "r²SCAN", "program": "our DFT code", "energy_above_hull_meV_per_atom": 0, "magnetic_order": "none"}, "repeats": [{"of": "Bader's analysis", "report": ["The program critic2 divided VASP's r²SCAN density of our DFT code's structure among the atoms by Bader's method.", "Bader charges, in e, as each element's mean: Sc +1.45, Ru −1.71 and Cd −0.91."]}], "run_times": {"this_property": ["Our DFT code, r²SCAN single point with Bader charges (6 atoms, 768 k-points): 16 s on 4 vCPUs (Intel Xeon)."]}}